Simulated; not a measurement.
{"formula": "Ca2Mg6Sn3", "space_group": "P-62m", "property": "relaxed structure and formation energy", "method": {"name": "r²SCAN", "program": "dft", "known_error": "On alloys and other crystals with few anions or none in our tests, it missed measured formation enthalpies by 0.05 eV per atom and volumes by 1.5% on average. Its competing phases and elements may have used any of our builds. Put on one zero, their energies agreed within 0.13 meV per atom in nine of ten, but about one magnetic run in fifty ended in another state."}, "notes": ["A learned potential took the relaxation's first steps, and DFT finished it. No distortion of lower symmetry was looked for, except any that an order of spins or orbitals brings, so the crystal may be unstable against one.", "The values with spin–orbit coupling rest on a further run, with no atom moved. All the others leave it out.", "The hull is built from a list of measured and predicted phases of these elements, in the same method. Most of those were relaxed by a learned potential and then loosely by DFT, which in a few left the potential's cell as it was.", "The states at the Fermi level are averaged over about 0.1 eV.", "A label such as Mg1 counts that element's sites, in the structure's order.", "The formation energy is relative to fcc Ca, hcp Mg and grey Sn.", "Our list of phases has no other structure of this formula, so none was compared.", "r²SCAN puts grey tin, the reference for Sn, about 0.1 eV per atom too far below white tin, the metal (against the real difference in Mehl et al., arXiv:2010.07168). So a metal's formation energy can be about 0.1 eV too high for each Sn atom, as our fit to measured intermetallics also finds, with a wide scatter. That changes its energy above the hull only where elemental Sn is a competing phase."], "values": {"formation_energy_eV_per_atom": -0.317, "energy_above_hull_meV_per_atom": 108, "cohesive_energy_eV_per_atom": 2.52, "band_gap_eV": 0.0, "states_at_fermi_level_per_eV_per_atom": 0.27, "unenhanced_sommerfeld_coefficient_mJ_per_K2_per_mol_of_atoms": 0.65, "density_g_per_cm3": 3.26, "volume_Å3_per_atom": 26.92, "magnetic_order": "none", "formation_energy_with_spin_orbit_eV_per_atom": -0.318, "band_gap_with_spin_orbit_eV": 0.0, "states_at_fermi_level_with_spin_orbit_per_eV_per_atom": 0.28, "dimensions_of_bonding": 3, "is_polar": false, "nearest_neighbours_Å": {"Mg–Sn": 2.81, "Ca–Sn": 3.54}, "neighbours": {"Ca": "6 Sn at 3.54 Å and 9 Mg (3 at 3.55 and 6 at 3.87 Å)", "Mg1": "2 Sn at 2.81 Å, 6 Mg (2 at 2.97 and 4 at 3.19 Å) and 2 Ca at 3.55 Å", "Mg2": "3 Sn (1 at 2.83 and 2 at 2.95 Å), 4 Mg at 3.19 Å and 4 Ca at 3.87 Å", "Sn": "5 Mg (2 at 2.81, 1 at 2.83 and 2 at 2.95 Å) and 4 Ca at 3.54 Å"}, "lowest_mixture_of_other_formulas": [{"formula": "CaMgSn", "space_group": "Pnma", "share_of_atoms": 0.545, "formation_energy_eV_per_atom": -0.65, "structure_is_from": "the Materials Project"}, {"formula": "Mg2Sn", "space_group": "Fm-3m", "share_of_atoms": 0.273, "formation_energy_eV_per_atom": -0.26, "structure_is_from": "the Materials Project"}, {"formula": "Mg", "share_of_atoms": 0.182}], "energy_above_that_mixture_meV_per_atom": 108}, "structure": {"cell": {"a": 8.549, "c": 4.677}, "sites": [["Ca", "2c", "1/3", "2/3", 0], ["Mg", "3f", 0.2009, 0, 0], ["Mg", "3g", 0.7151, 0, 0.5], ["Sn", "3g", 0.3837, 0, 0.5]], "relaxed_in": "r²SCAN", "before_relaxation": {"source": "a calculated one from the Alexandria database", "space_group": "P-62m", "cell": {"a": 8.567, "c": 4.696}, "sites": [["Ca", "2c", "1/3", "2/3", 0], ["Mg", "3f", 0.2007, 0, 0], ["Mg", "3g", 0.7205, 0, 0.5], ["Sn", "3g", 0.3879, 0, 0.5]]}}, "notes_on_the_results": {"notes": ["No moments survive from a start with parallel spins.", "Its electrons could fill whole bands, but these overlap the next by at least 1.75 eV."]}, "run_times": {"relaxation_and_ground_state": ["The learned potential PET-MAD, first guess at the structure, which DFT may not use (11 atoms): 13 s on 4 vCPUs (AMD EPYC).", "r²SCAN single point, 4 runs (11 atoms): from 21 s (128 k-points, light settings) to 44 s (128 k-points, spin-polarised, light settings) on 4 vCPUs (Intel Xeon), summing to 2.4 min.", "r²SCAN relaxation (11 atoms, 200 k-points, 4 steps): 6 s on 16 vCPUs (AMD EPYC).", "r²SCAN single point with band energies (11 atoms, 225 k-points, bands at 88 k-points): 11 s on 16 vCPUs (AMD EPYC).", "r²SCAN single point with density of states (11 atoms, 96 k-points, 768-point k-mesh for the density of states): 41 s on 4 vCPUs (Intel Xeon).", "r²SCAN+SOC single point with density of states (11 atoms, 96 k-points, 768-point k-mesh for the density of states): 18 s on 16 vCPUs (AMD EPYC).", "Together these used 23 vCPU-minutes."]}}